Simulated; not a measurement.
{"formula": "Pd0.25Ir0.75Si", "space_group": "Pnma", "property": "random alloy", "of": {"alloy": "Pd1-xIrxSi", "x": 0.75}, "method": {"name": "r²SCAN on a special quasirandom cell of 64 atoms, at 0 K and without the entropy of mixing", "program": "The DFT code, and icet 4.0 for the arrangement", "known_error": "We have no test on such alloys, and in our tests on eight alloys of two metals, the mixing energy missed the measured or fitted one by 17 meV per atom on average, and by 48 in Cu–Au."}, "notes": ["Neither end member was found to have moments, and the cell was calculated without spin.", "The formation energy is relative to fcc Ir, fcc Pd (ferromagnetic in r²SCAN, unlike the real metal; the moments lower that metal by about 10 meV per Pd atom) and diamond Si."], "caution": "Some of these results are doubtful; see the notes after them.", "values": {"mixing_energy_meV_per_atom": -45.5, "interaction_parameter_eV_per_shared_site": -0.486, "formation_energy_eV_per_atom": -0.721, "density_g_per_cm3": 11.51, "volume_Å3_per_atom": 14.34, "volume_above_vegards_law_percent": 0.4}, "structure": {"cell": {"a": 5.495, "b": 3.376, "c": 6.183}, "sites": [[{"Pd": 0.25, "Ir": 0.75}, "4c", -0.001, 0.25, 0.2027], ["Si", "4c", 0.1805, 0.25, 0.5702]], "relaxed_in": "r²SCAN", "starting_structure": "one between the relaxed PdSi and IrSi, both begun in the structure of PdSi, which is a measured one from the Crystallography Open Database"}, "ground_state": {"method": "r²SCAN", "program": "dft", "energy_above_hull_meV_per_atom": 0}, "notes_on_the_results": {"notes": ["Among measured and predicted phases the hull is of Ir4Si5 (P2_1/m), IrSi (Pnma) and Pd2Si (P-62m), and lies 38 meV per atom below the end members in this structure, from which the mixing energy is taken. The alloy lies below that hull.", "The mixing energy takes the end members on their usual meshes, and would be −45.7 meV per atom with them on the cell's own k-points. In our tests on small cells of metals, the k-points left errors of up to 4 meV per atom in the mixing energy.", "The structure is the supercell's average, in PdSi's symmetry, and the atoms lie up to 0.10 Å from its sites. A learned potential took the relaxation's first steps, and DFT finished it.", "Another structure of this formula, one built by analogy with a form of Ir₃PdGe₄, in space group Pm, lies 4 meV per atom above the crystal, which counts as a tie, and has nearly the same volume."]}, "run_times": {"this_property": ["r²SCAN single point, 5 runs (8 atoms): from 6 s (280 k-points, light settings) to 14 s (90 k-points, spin-polarised) on 4 vCPUs, summing to 52 s.", "r²SCAN relaxation (8 atoms, 320 k-points, 6 steps): 20 s on 4 vCPUs (Intel Xeon Platinum 8488C).", "r²SCAN single point with band energies (8 atoms, 400 k-points, bands at 315 k-points): 14 s on 4 vCPUs (Intel Xeon 6975P-C).", "The learned potential PET-MAD, first guess at the structure, which DFT may not use (8 atoms): 11 s on 4 vCPUs (AMD EPYC).", "r²SCAN single point, 7 runs (8 atoms): from 8 s (320 k-points, light settings) to 29 s (1,000 k-points) on 4 vCPUs (AMD EPYC), summing to 1.9 min.", "r²SCAN single point (64 atoms, 5×5×5 k-mesh): 4.2 min on 16 vCPUs (AMD EPYC).", "r²SCAN relaxation, 2 runs: 12 s (8 atoms, 320 k-points, 9 steps) and 4.4 min (64 atoms, 4×4×4 k-mesh, 7 steps) on 16 vCPUs (AMD EPYC).", "r²SCAN single point with band energies (8 atoms, 400 k-points, bands at 325 k-points): 9 s on 16 vCPUs (AMD EPYC).", "The learned potential PET-MAD, relaxations of the shaken end members, with the choice of their supercell (64 atoms): 52 s on 4 vCPUs (AMD EPYC).", "icet and the learned potential PET-MAD, search for a special quasirandom structure, and its relaxation to start DFT from (64 atoms): 71 s on 4 vCPUs (AMD EPYC).", "Together these used 2.8 vCPU-hours.", "Its runs, timed or not, include those on its pure end members."]}}